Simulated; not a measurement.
{"material": "amorphous Sr₀.₆Hf₀.₄O₁.₄ on SiGe", "family": "amorphous insulators on silicon, germanium and other cubic channels", "design": {"channel": "SiGe", "host": "Sr", "guest": "Hf", "share": 0.4, "nitrogen": 0}, "what": "one periodic stack of amorphous Sr₀.₆Hf₀.₄O₁.₄ and SiGe(001), with two interfaces", "formula": "Hf20Sr30Ge44O86Si44", "method": "A stack is periodic, with two abrupt interfaces on SiGe(001), and has no native oxide, interlayer, hydrogen or fixed charge. The insulator has just enough extra anions to take the electrons of the faces' cut bonds. The channel is an unstrained, ordered cell of eight atoms, and not a random alloy. The insulator was melted and quenched between the faces by the learned potential PET-MAD, with every mass set to 25 u, under restraints that keep the channel whole, its back bonds free of anions, the anions apart and the film unpolarised. Then r²SCAN relaxed it for up to about eight steps at one k-point, with the channel's inner planes held, and lined up the two sides by the potentials at their atoms. The insulator's edges are medians over 6 cells of the glass alone, which PET-MAD quenched and r²SCAN relaxed. They are from PBE0 with 1/ε∞ of exact exchange, in one snapshot of PET-MAD's zero-point and 300 K vibrations. The channel's edges are HSE06's at r²SCAN's lattice, with the valence edge raised as spin–orbit coupling raises r²SCAN's. The code is our DFT code, but for the channel's lattice and spin–orbit shift and the glass's ε∞, which are VASP's.", "check_against_measurements": {"summary": "This method failed its check, against internal photoemission from one group on 12 channels and photoemission from seven groups on silicon. Between channels, a change in the insulator's conduction edge over the channel's valence edge was 0.68 eV off (root mean square), where 0.5 was allowed and predicting no change gives 0.70. A change of insulator was 0.69 eV off for electrons, against 0.64, and 0.87 for holes, against 0.92. Without silica, both were about twice as far off as predicting no change. Against internal photoemission, the conduction edges of insulators other than silica lay 0.5 eV too low on silicon, on average, and 0.5 eV too high on germanium. Barriers for holes were 0.7 eV too high on average, and Al₂O₃'s and HfO₂'s on silicon 0.9 to 2.3 eV too high. Nine of the alloy channels weren't compared, SiGe among them. The channel's gap, which the barrier for electrons subtracts, is unchecked, as are the density, the permittivity and the bonds.", "properties": {}}, "caveats": ["The potential feels no long-range field, and it sets where the ions near the interface end up, and so the interface's dipole. Melting eight pairs again in r²SCAN moved their mean barriers by up to 0.7 eV, and the standard errors leave that out.", "A stack has a gap if r²SCAN gives it over 0.3 eV at its one k-point. The others are averaged in, and the mean is unsound if they are the majority.", "By our own rule, a cell is partly crystallised if its cations' strongest Bragg peak is over half a perfect crystal's. Glassy ones have 0.15 to 0.4 of it, and some lie between.", "The hybrid's gaps of these glasses can miss those of real films by about 2 eV either way. Silica's is 9.9 eV against a measured 8.9 (Afanas'ev and Stesmans, 2000)."], "this_stack": {"electron_barrier_ev": 1.705, "hole_barrier_ev": 2.984, "r2scan_gap_at_one_k_point_ev": 1.159}, "mean_of_all_stacks": {"electron_barrier_ev": 1.91, "hole_barrier_ev": 2.78, "percent_with_a_gap": 100.0}, "partly_crystallised": false, "strongest_bragg_peak_of_the_cations": 0.387, "mean_atom_of_the_channel_faces": {"bonds_to_insulator_anions": 2.062, "bonds_to_insulator_cations": 0.0, "bonds_along_the_face": 0.0, "share_with_under_four_bonds": 0.062}, "largest_force_left_ev_angstrom": 1.009, "quench_ps": 13.8, "structure_from_learned_potential": {"lattice_angstrom": [[11.106, 0.0, 0.0], [0.0, 11.106, 0.0], [0.0, 0.0, 33.815]], "sites_fractional": [["Si", 0.0113, 0.9653, 0.4245], ["Ge", 0.2573, 0.2708, 0.4135], ["Si", 0.0243, 0.515, 0.4133], ["Ge", 0.2392, 0.7233, 0.4089], ["Si", 0.5252, 0.0169, 0.4097], ["Ge", 0.7394, 0.2234, 0.4131], ["Si", 0.4875, 0.4747, 0.4113], ["Ge", 0.7799, 0.7788, 0.4148], ["Si", 0.125, 0.3787, 0.3689], ["Ge", 0.3812, 0.1331, 0.3708], ["Si", 0.1221, 0.8762, 0.37], ["Ge", 0.3899, 0.6187, 0.3688], ["Si", 0.6261, 0.3687, 0.3711], ["Ge", 0.8951, 0.1136, 0.3729], ["Si", 0.6319, 0.8795, 0.3696], ["Ge", 0.8879, 0.6303, 0.3727], ["Si", 0.0024, 0.2505, 0.3298], ["Ge", 0.2505, 0.0041, 0.3301], ["Si", 0.0046, 0.7513, 0.3284], ["Ge", 0.2499, 0.5032, 0.3282], ["Si", 0.5055, 0.2516, 0.3282], ["Ge", 0.7542, 0.0068, 0.3289], ["Si", 0.5079, 0.7527, 0.3294], ["Ge", 0.7502, 0.5041, 0.3316], ["Si", 0.1223, 0.125, 0.2874], ["Ge", 0.3778, 0.375, 0.2874], ["Si", 0.1223, 0.625, 0.2874], ["Ge", 0.3778, 0.875, 0.2874], ["Si", 0.6223, 0.125, 0.2874], ["Ge", 0.8778, 0.375, 0.2874], ["Si", 0.6223, 0.625, 0.2874], ["Ge", 0.8778, 0.875, 0.2874], ["Si", 0.0027, 0.0, 0.2463], ["Ge", 0.2472, 0.25, 0.2463], ["Si", 0.0027, 0.5, 0.2463], ["Ge", 0.2472, 0.75, 0.2463], ["Si", 0.5027, 0.0, 0.2463], ["Ge", 0.7472, 0.25, 0.2463], ["Si", 0.5027, 0.5, 0.2463], ["Ge", 0.7472, 0.75, 0.2463], ["Si", 0.1223, 0.375, 0.2053], ["Ge", 0.3778, 0.125, 0.2053], ["Si", 0.1223, 0.875, 0.2053], ["Ge", 0.3778, 0.625, 0.2053], ["Si", 0.6223, 0.375, 0.2053], ["Ge", 0.8778, 0.125, 0.2053], ["Si", 0.6223, 0.875, 0.2053], ["Ge", 0.8778, 0.625, 0.2053], ["Si", 0.0027, 0.25, 0.1642], ["Ge", 0.2472, 0.0, 0.1642], ["Si", 0.0027, 0.75, 0.1642], ["Ge", 0.2472, 0.5, 0.1642], ["Si", 0.5027, 0.25, 0.1642], ["Ge", 0.7472, 0.0, 0.1642], ["Si", 0.5027, 0.75, 0.1642], ["Ge", 0.7472, 0.5, 0.1642], ["Si", 0.1223, 0.125, 0.1232], ["Ge", 0.3778, 0.375, 0.1232], ["Si", 0.1223, 0.625, 0.1232], ["Ge", 0.3778, 0.875, 0.1232], ["Si", 0.6223, 0.125, 0.1232], ["Ge", 0.8778, 0.375, 0.1232], ["Si", 0.6223, 0.625, 0.1232], ["Ge", 0.8778, 0.875, 0.1232], ["Si", 0.0069, 0.9969, 0.0794], ["Ge", 0.2458, 0.2481, 0.082], ["Si", 0.995, 0.5102, 0.0824], ["Ge", 0.2388, 0.7579, 0.0798], ["Si", 0.5047, 0.0024, 0.0809], ["Ge", 0.7446, 0.246, 0.0827], ["Si", 0.4989, 0.5072, 0.0825], ["Ge", 0.75, 0.7454, 0.0802], ["Si", 0.1148, 0.3793, 0.0451], ["Ge", 0.3814, 0.1293, 0.0402], ["Si", 0.122, 0.8785, 0.0312], ["Ge", 0.3744, 0.6358, 0.0412], ["Si", 0.618, 0.3763, 0.0446], ["Ge", 0.874, 0.1195, 0.0411], ["Si", 0.6218, 0.8731, 0.0394], ["Ge", 0.8944, 0.6441, 0.0358], ["Si", 0.9775, 0.2728, 0.0064], ["Ge", 0.2856, 0.9984, 0.9906], ["Si", 0.0061, 0.7998, 0.9741], ["Ge", 0.249, 0.4956, 0.0041], ["Si", 0.4727, 0.2852, 0.0032], ["Ge", 0.7614, 0.9803, 0.9949], ["Si", 0.4807, 0.7734, 0.9988], ["Ge", 0.7605, 0.4865, 0.0059], ["O", 0.1632, 0.1191, 0.5279], ["O", 0.7408, 0.0003, 0.7207], ["O", 0.271, 0.1181, 0.598], ["Sr", 0.7222, 0.352, 0.8443], ["Sr", 0.3324, 0.2538, 0.7201], ["O", 0.5323, 0.7075, 0.9586], ["O", 0.5009, 0.4252, 0.645], ["O", 0.1915, 0.7554, 0.7618], ["O", 0.7608, 0.7358, 0.8018], ["O", 0.7331, 0.053, 0.9483], ["Sr", 0.7671, 0.6748, 0.9274], ["Hf", 0.1555, 0.789, 0.5001], ["O", 0.0192, 0.0946, 0.4466], ["O", 0.3703, 0.3933, 0.4238], ["Sr", 0.5243, 0.7641, 0.4801], ["Sr", 0.6106, 0.1991, 0.5181], ["Sr", 0.2912, 0.6982, 0.8228], ["O", 0.2813, 0.8824, 0.5265], ["Sr", 0.1349, 0.5117, 0.5846], ["O", 0.9208, 0.4742, 0.5943], ["O", 0.4636, 0.9806, 0.8897], ["O", 0.0372, 0.8879, 0.5323], ["O", 0.2681, 0.9674, 0.69], ["O", 0.7627, 0.2718, 0.4621], ["Sr", 0.6895, 0.4326, 0.6835], ["Sr", 0.2553, 0.3461, 0.8326], ["Hf", 0.6053, 0.9493, 0.5882], ["O", 0.8373, 0.031, 0.8664], ["O", 0.2167, 0.4102, 0.6633], ["O", 0.7021, 0.9824, 0.5394], ["Sr", 0.1726, 0.9696, 0.7655], ["Sr", 0.3781, 0.7858, 0.7233], ["Sr", 0.2787, 0.0454, 0.4697], ["O", 0.5183, 0.103, 0.5873], ["Sr", 0.8781, 0.0299, 0.5026], ["Sr", 0.8079, 0.9401, 0.7882], ["O", 0.0025, 0.0244, 0.8014], ["Sr", 0.2039, 0.953, 0.8812], ["O", 0.5395, 0.5325, 0.4513], ["O", 0.0313, 0.9808, 0.6106], ["O", 0.3995, 0.1905, 0.504], ["Hf", 0.035, 0.3374, 0.6737], ["O", 0.6564, 0.8451, 0.8997], ["O", 0.4725, 0.5888, 0.705], ["Sr", 0.5716, 0.5396, 0.5829], ["O", 0.3177, 0.9119, 0.8182], ["O", 0.1051, 0.2714, 0.7248], ["Sr", 0.9394, 0.6254, 0.8267], ["O", 0.9612, 0.4581, 0.4515], ["O", 0.0816, 0.7584, 0.8636], ["O", 0.2732, 0.8777, 0.6045], ["O", 0.1301, 0.6096, 0.4283], ["O", 0.7531, 0.5684, 0.8636], ["O", 0.201, 0.3721, 0.5318], ["O", 0.8907, 0.2184, 0.541], ["Hf", 0.4761, 0.8077, 0.9092], ["O", 0.5984, 0.4804, 0.8045], ["O", 0.7071, 0.399, 0.5475], ["O", 0.1991, 0.6527, 0.5347], ["Hf", 0.3618, 0.0102, 0.6426], ["Hf", 0.5198, 0.2587, 0.6208], ["O", 0.8853, 0.2779, 0.8844], ["Sr", 0.7353, 0.2771, 0.9399], ["O", 0.0667, 0.2764, 0.81], ["Hf", 0.835, 0.3234, 0.5837], ["O", 0.9653, 0.2536, 0.6288], ["O", 0.8705, 0.8675, 0.9736], ["O", 0.8253, 0.2294, 0.795], ["Hf", 0.3022, 0.2345, 0.5489], ["O", 0.3493, 0.6056, 0.6068], ["Hf", 0.4794, 0.5047, 0.7588], ["O", 0.0896, 0.1335, 0.8813], ["O", 0.7307, 0.7158, 0.4593], ["O", 0.1032, 0.8852, 0.4525], ["O", 0.9899, 0.6718, 0.9493], ["O", 0.0364, 0.212, 0.9684], ["O", 0.505, 0.9086, 0.6459], ["O", 0.4617, 0.9484, 0.4454], ["Hf", 0.4376, 0.0384, 0.8203], ["O", 0.5024, 0.6735, 0.871], ["O", 0.4197, 0.1112, 0.7682], ["Sr", 0.115, 0.823, 0.6572], ["Hf", 0.353, 0.7381, 0.5658], ["Sr", 0.9582, 0.0458, 0.9301], ["Hf", 0.1394, 0.6669, 0.9092], ["Sr", 0.6963, 0.821, 0.6808], ["O", 0.3501, 0.1557, 0.8526], ["O", 0.6187, 0.0134, 0.8236], ["O", 0.302, 0.7498, 0.9044], ["O", 0.4418, 0.3319, 0.5734], ["O", 0.8732, 0.2895, 0.7073], ["O", 0.443, 0.6264, 0.5291], ["Sr", 0.1002, 0.3384, 0.9147], ["Sr", 0.892, 0.844, 0.5826], ["O", 0.9058, 0.7611, 0.6737], ["O", 0.2496, 0.6647, 0.6819], ["O", 0.9758, 0.5028, 0.6801], ["O", 0.5186, 0.2395, 0.9603], ["O", 0.8766, 0.9033, 0.4328], ["Sr", 0.4388, 0.5049, 0.9307], ["Hf", 0.159, 0.9908, 0.5712], ["O", 0.3986, 0.8786, 0.9765], ["O", 0.8724, 0.3673, 0.9909], ["O", 0.3756, 0.3922, 0.9926], ["O", 0.0243, 0.6907, 0.6062], ["Hf", 0.958, 0.3119, 0.7629], ["Hf", 0.6286, 0.6466, 0.8264], ["Sr", 0.7498, 0.4889, 0.4784], ["O", 0.7234, 0.608, 0.6374], ["O", 0.9577, 0.4829, 0.772], ["Hf", 0.3521, 0.5343, 0.6607], ["O", 0.7454, 0.9371, 0.6233], ["O", 0.6228, 0.1139, 0.4272], ["O", 0.5204, 0.8043, 0.5681], ["Hf", 0.9634, 0.1565, 0.841], ["O", 0.2189, 0.5376, 0.9547], ["O", 0.4863, 0.6786, 0.7837], ["Hf", 0.6689, 0.0176, 0.8826], ["Sr", 0.0358, 0.2781, 0.4899], ["Sr", 0.8443, 0.0943, 0.6614], ["O", 0.6896, 0.4927, 0.9582], ["Sr", 0.3176, 0.5101, 0.4886], ["Hf", 0.9022, 0.6128, 0.6407], ["O", 0.0916, 0.8712, 0.9423], ["O", 0.4345, 0.1692, 0.6633], ["O", 0.2953, 0.077, 0.9443], ["O", 0.1466, 0.5237, 0.8739], ["O", 0.5432, 0.3549, 0.7323], ["Hf", 0.4179, 0.1762, 0.9095], ["Sr", 0.1258, 0.5728, 0.7334], ["O", 0.2966, 0.7386, 0.4582], ["Sr", 0.6423, 0.1661, 0.7508], ["O", 0.3141, 0.4582, 0.772], ["O", 0.3417, 0.3335, 0.9025], ["O", 0.5956, 0.1906, 0.8874], ["O", 0.7027, 0.2688, 0.6258]]}, "structure_after_r2scan": {"lattice_angstrom": [[11.106, 0.0, 0.0], [0.0, 11.106, 0.0], [0.0, 0.0, 33.815]], "sites_fractional": [["Si", 0.0018, 0.9501, 0.4182], ["Ge", 0.2532, 0.2653, 0.416], ["Si", 0.0246, 0.5212, 0.4148], ["Ge", 0.235, 0.7287, 0.4072], ["Si", 0.5295, 0.0172, 0.4114], ["Ge", 0.7261, 0.2393, 0.4121], ["Si", 0.4812, 0.4739, 0.4116], ["Ge", 0.7693, 0.7677, 0.412], ["Si", 0.1288, 0.3828, 0.3717], ["Ge", 0.3786, 0.129, 0.3732], ["Si", 0.12, 0.8708, 0.3669], ["Ge", 0.386, 0.6203, 0.3696], ["Si", 0.616, 0.3727, 0.369], ["Ge", 0.8787, 0.1447, 0.3717], ["Si", 0.626, 0.8757, 0.3703], ["Ge", 0.8842, 0.6248, 0.3722], ["Si", 0.0112, 0.2586, 0.3296], ["Ge", 0.2508, 0.0034, 0.3297], ["Si", 1.0, 0.746, 0.3273], ["Ge", 0.2489, 0.5024, 0.3281], ["Si", 0.4994, 0.246, 0.3282], ["Ge", 0.7538, 0.0011, 0.3301], ["Si", 0.5049, 0.7522, 0.3289], ["Ge", 0.7483, 0.5014, 0.3304], ["Si", 0.1223, 0.125, 0.2874], ["Ge", 0.3778, 0.375, 0.2874], ["Si", 0.1223, 0.625, 0.2874], ["Ge", 0.3778, 0.875, 0.2874], ["Si", 0.6223, 0.125, 0.2874], ["Ge", 0.8778, 0.375, 0.2874], ["Si", 0.6223, 0.625, 0.2874], ["Ge", 0.8778, 0.875, 0.2874], ["Si", 0.0027, 0.0, 0.2463], ["Ge", 0.2472, 0.25, 0.2463], ["Si", 0.0027, 0.5, 0.2463], ["Ge", 0.2472, 0.75, 0.2463], ["Si", 0.5027, 0.0, 0.2463], ["Ge", 0.7472, 0.25, 0.2463], ["Si", 0.5027, 0.5, 0.2463], ["Ge", 0.7472, 0.75, 0.2463], ["Si", 0.1223, 0.375, 0.2053], ["Ge", 0.3778, 0.125, 0.2053], ["Si", 0.1223, 0.875, 0.2053], ["Ge", 0.3778, 0.625, 0.2053], ["Si", 0.6223, 0.375, 0.2053], ["Ge", 0.8778, 0.125, 0.2053], ["Si", 0.6223, 0.875, 0.2053], ["Ge", 0.8778, 0.625, 0.2053], ["Si", 0.0027, 0.25, 0.1642], ["Ge", 0.2472, 0.0, 0.1642], ["Si", 0.0027, 0.75, 0.1642], ["Ge", 0.2472, 0.5, 0.1642], ["Si", 0.5027, 0.25, 0.1642], ["Ge", 0.7472, 0.0, 0.1642], ["Si", 0.5027, 0.75, 0.1642], ["Ge", 0.7472, 0.5, 0.1642], ["Si", 0.1223, 0.125, 0.1232], ["Ge", 0.3778, 0.375, 0.1232], ["Si", 0.1223, 0.625, 0.1232], ["Ge", 0.3778, 0.875, 0.1232], ["Si", 0.6223, 0.125, 0.1232], ["Ge", 0.8778, 0.375, 0.1232], ["Si", 0.6223, 0.625, 0.1232], ["Ge", 0.8778, 0.875, 0.1232], ["Si", 0.0073, 0.9951, 0.0798], ["Ge", 0.2469, 0.2467, 0.0824], ["Si", 0.9956, 0.5083, 0.0823], ["Ge", 0.2405, 0.7564, 0.0804], ["Si", 0.5052, 0.0016, 0.0812], ["Ge", 0.7457, 0.2444, 0.083], ["Si", 0.5005, 0.5044, 0.0828], ["Ge", 0.7519, 0.7437, 0.0804], ["Si", 0.1148, 0.3755, 0.0454], ["Ge", 0.3811, 0.1266, 0.0405], ["Si", 0.1228, 0.8748, 0.0317], ["Ge", 0.3754, 0.6322, 0.0416], ["Si", 0.6187, 0.3726, 0.0446], ["Ge", 0.874, 0.1166, 0.0412], ["Si", 0.6222, 0.8701, 0.0399], ["Ge", 0.8951, 0.6417, 0.035], ["Si", 0.9778, 0.2693, 0.0064], ["Ge", 0.2859, 0.9935, 0.9914], ["Si", 0.0073, 0.7937, 0.9756], ["Ge", 0.2512, 0.4896, 0.0051], ["Si", 0.4739, 0.2805, 0.0038], ["Ge", 0.7628, 0.9742, 0.9953], ["Si", 0.4812, 0.7694, 0.9996], ["Ge", 0.7607, 0.4821, 0.0059], ["O", 0.1469, 0.1, 0.5248], ["O", 0.7388, 0.9882, 0.72], ["O", 0.2741, 0.0931, 0.593], ["Sr", 0.7286, 0.3408, 0.8441], ["Sr", 0.3332, 0.2348, 0.7182], ["O", 0.5341, 0.7027, 0.9597], ["O", 0.4928, 0.4101, 0.6434], ["O", 0.1869, 0.7317, 0.7646], ["O", 0.7594, 0.7244, 0.8007], ["O", 0.7337, 0.0455, 0.9484], ["Sr", 0.7708, 0.6651, 0.9265], ["Hf", 0.1434, 0.7748, 0.4967], ["O", 0.9876, 0.0966, 0.4219], ["O", 0.369, 0.3881, 0.4258], ["Sr", 0.5393, 0.7727, 0.4869], ["Sr", 0.6084, 0.1962, 0.5108], ["Sr", 0.2928, 0.6812, 0.825], ["O", 0.2651, 0.8688, 0.5258], ["Sr", 0.1276, 0.4961, 0.5816], ["O", 0.9087, 0.4607, 0.5902], ["O", 0.4661, 0.9712, 0.8906], ["O", 0.0277, 0.8616, 0.5332], ["O", 0.2645, 0.947, 0.6902], ["O", 0.7653, 0.284, 0.4597], ["Sr", 0.6807, 0.4173, 0.6814], ["Sr", 0.257, 0.3303, 0.8319], ["Hf", 0.604, 0.9454, 0.5841], ["O", 0.8391, 0.0196, 0.8671], ["O", 0.2077, 0.4001, 0.6599], ["O", 0.716, 0.9333, 0.5377], ["Sr", 0.1705, 0.9472, 0.7673], ["Sr", 0.3708, 0.7647, 0.7251], ["Sr", 0.2845, 0.0234, 0.4688], ["O", 0.5478, 0.1108, 0.5769], ["Sr", 0.8838, 0.0024, 0.5013], ["Sr", 0.8056, 0.9292, 0.7879], ["O", 0.0023, 0.0059, 0.8025], ["Sr", 0.2081, 0.9416, 0.883], ["O", 0.5401, 0.5261, 0.4514], ["O", 0.0273, 0.9679, 0.6103], ["O", 0.3901, 0.1846, 0.5018], ["Hf", 0.0279, 0.3271, 0.6725], ["O", 0.66, 0.8366, 0.9006], ["O", 0.4675, 0.5707, 0.7043], ["Sr", 0.564, 0.5238, 0.5829], ["O", 0.3192, 0.8964, 0.8192], ["O", 0.1058, 0.2696, 0.7236], ["Sr", 0.943, 0.6217, 0.8254], ["O", 0.9631, 0.4647, 0.4536], ["O", 0.0849, 0.7496, 0.8653], ["O", 0.2601, 0.8568, 0.6043], ["O", 0.1225, 0.6254, 0.431], ["O", 0.7562, 0.5575, 0.8625], ["O", 0.1835, 0.3548, 0.5287], ["O", 0.8728, 0.1995, 0.5377], ["Hf", 0.4811, 0.798, 0.9094], ["O", 0.6036, 0.4651, 0.8026], ["O", 0.6936, 0.3832, 0.5459], ["O", 0.1985, 0.638, 0.53], ["Hf", 0.3495, 0.9883, 0.641], ["Hf", 0.509, 0.2461, 0.6167], ["O", 0.8898, 0.2643, 0.8847], ["Sr", 0.7369, 0.2703, 0.9405], ["O", 0.071, 0.2569, 0.8084], ["Hf", 0.8235, 0.3073, 0.5815], ["O", 0.9576, 0.2445, 0.627], ["O", 0.8721, 0.863, 0.974], ["O", 0.8285, 0.2133, 0.7954], ["Hf", 0.2859, 0.2178, 0.5459], ["O", 0.3446, 0.5974, 0.6057], ["Hf", 0.4796, 0.4875, 0.758], ["O", 0.0934, 0.1215, 0.8812], ["O", 0.7345, 0.7132, 0.4592], ["O", 0.074, 0.9051, 0.4576], ["O", 0.9921, 0.6668, 0.9498], ["O", 0.0366, 0.2084, 0.9683], ["O", 0.4995, 0.9009, 0.64], ["O", 0.481, 0.9518, 0.4504], ["Hf", 0.438, 0.0245, 0.8203], ["O", 0.5087, 0.6641, 0.8707], ["O", 0.4193, 0.095, 0.768], ["Sr", 0.1069, 0.8029, 0.6569], ["Hf", 0.343, 0.7281, 0.5633], ["Sr", 0.9599, 0.0402, 0.9308], ["Hf", 0.1425, 0.6566, 0.9104], ["Sr", 0.6883, 0.8128, 0.6782], ["O", 0.3552, 0.1444, 0.8526], ["O", 0.6194, 0.0041, 0.8239], ["O", 0.3072, 0.7358, 0.9055], ["O", 0.4123, 0.3229, 0.5734], ["O", 0.8733, 0.275, 0.707], ["O", 0.4468, 0.6178, 0.5297], ["Sr", 0.1058, 0.3269, 0.9143], ["Sr", 0.8837, 0.8303, 0.5851], ["O", 0.8932, 0.7511, 0.6671], ["O", 0.2442, 0.6485, 0.6826], ["O", 0.9674, 0.4923, 0.6788], ["O", 0.5197, 0.2333, 0.961], ["O", 0.8644, 0.8989, 0.4232], ["Sr", 0.4384, 0.4989, 0.9304], ["Hf", 0.1504, 0.971, 0.5692], ["O", 0.3977, 0.8734, 0.9776], ["O", 0.8736, 0.3644, 0.9911], ["O", 0.3765, 0.3865, 0.9928], ["O", 0.0224, 0.6711, 0.6048], ["Hf", 0.959, 0.2978, 0.7626], ["Hf", 0.6301, 0.6316, 0.825], ["Sr", 0.7483, 0.4935, 0.4792], ["O", 0.7144, 0.5944, 0.6344], ["O", 0.9574, 0.4675, 0.7737], ["Hf", 0.345, 0.5211, 0.6586], ["O", 0.7369, 0.934, 0.6223], ["O", 0.626, 0.1188, 0.4276], ["O", 0.4966, 0.8203, 0.561], ["Hf", 0.9664, 0.1419, 0.8408], ["O", 0.2197, 0.5294, 0.9555], ["O", 0.484, 0.6611, 0.7837], ["Hf", 0.6713, 0.0088, 0.8832], ["Sr", 0.0188, 0.2721, 0.4868], ["Sr", 0.8422, 0.0824, 0.6608], ["O", 0.6907, 0.4865, 0.9579], ["Sr", 0.3285, 0.4843, 0.4927], ["Hf", 0.8943, 0.5961, 0.6376], ["O", 0.0951, 0.8661, 0.9443], ["O", 0.4237, 0.1516, 0.6576], ["O", 0.2978, 0.0717, 0.945], ["O", 0.1524, 0.5148, 0.8742], ["O", 0.5392, 0.3359, 0.7312], ["Hf", 0.4222, 0.1673, 0.9099], ["Sr", 0.1288, 0.5478, 0.7342], ["O", 0.286, 0.775, 0.4547], ["Sr", 0.6436, 0.153, 0.7519], ["O", 0.3153, 0.44, 0.7713], ["O", 0.3456, 0.324, 0.9024], ["O", 0.5997, 0.1828, 0.8882], ["O", 0.6941, 0.2642, 0.6249]]}, "definitions": "The barrier for holes is the channel's valence edge less the insulator's, and that for electrons is the insulator's conduction edge less the channel's. By our own rule, the glass's valence edge passes over one filled level for every 20 anions, which in oxides usually puts it 0.2 to 0.7 eV under the highest, and with nitrogen can put it further. Its conduction edge passes over up to as many empty levels that are spread over fewer than ten atoms.", "run_times": ["r²SCAN and HSE06 on the channel's crystal in our DFT code (8 atoms): 40 s on 16 vCPUs (AMD EPYC).", "melt, quench and vibrations of the glass with PET-MAD, 6 runs (101 atoms): 1,459 to 1,551 s each on 4 vCPUs (AMD EPYC).", "r²SCAN relaxation of the glass in our DFT code, 6 runs (101 atoms): 190 to 636 s each on 16 vCPUs (AMD EPYC, Intel Xeon).", "levels of the glass in our DFT code, once with HSE06 and twice with dielectric-dependent PBE0, 6 runs (101 atoms): 449 to 887 s each on 16 vCPUs (AMD EPYC, Intel Xeon).", "melt and quench of the insulator on the channel with PET-MAD, 10 runs (224 atoms): 531 to 1,020 s each on 16 vCPUs (AMD EPYC, Intel Xeon).", "r²SCAN relaxation of the stack in our DFT code, 10 runs (224 atoms): 263 to 1,300 s each on 16 vCPUs (AMD EPYC, Intel Xeon)."]}